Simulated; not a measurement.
{"formula": "Ca2PtN2", "space_group": "I4/mmm", "property": "magnetic ordering temperature, exchange couplings and magnons", "method": {"name": "r²SCAN linear response, with a classical Monte Carlo", "program": "The DFT code and UppASD 6.0.2", "known_error": "On insulators it came within a fifth of the measured ordering temperature for 10 of 16 in our first test, but within a quarter for only 3 of 11 in a second, where it gave 0.5 to 5 times the measured one."}, "notes": ["These values belong to the calculated collinear order, which may well not be the real one, and another order would have others.", "The spins are turned slightly, with all the electrons free to relax, and the energy is mapped on E = −Σ J e·e over pairs of unit vectors, so a positive J favours parallel spins.", "The response is on a k-mesh of 192 points, with 112 empty bands and a smearing of 0.05 eV.", "The model leaves out anisotropy, which can hold a collinear order against a small gain.", "The Curie–Weiss temperature is much rougher than an ordering temperature, and can have the wrong sign where couplings compete.", "A coupling's neighbours are the number of such pairs that an atom of its first site has, on average.", "With the same couplings, quantum spins S would have mean-field and Curie–Weiss temperatures (S + 1)/S times as large as these classical ones.", "The values leave out spin–orbit coupling.", "The remaining notes are on the crystal's structure and ground state.", "The magnetic orders were compared without spin–orbit coupling, which is strong on Pt, and can change which is lowest.", "r²SCAN can choose the wrong magnetic order, or give one to a crystal that really has none."], "caution": "Some of these results are doubtful; see the notes after them.", "structure": {"cell": {"a": 3.59, "c": 12.476}, "sites": [["Ca", "4e", 0, 0, 0.3474], ["Pt", "2a", 0, 0, 0], ["N", "4e", 0, 0, 0.1533]], "relaxed_in": "r²SCAN", "starting_structure": "a calculated one, made by putting other elements into a structure from the Materials Project or the Crystallography Open Database and relaxing it with the learned potential PET-OMat"}, "values": {"neel_temperature_K": null, "mean_field_temperature_K": null, "curie_weiss_temperature_K": -551, "model_keeps_the_order": false, "magnon_bandwidth_meV": null, "mean_spins_with_what_they_induce_μB": {"Pt": 1.49}, "chief_couplings": [{"pair": "Pt–Pt", "distance_Å": 3.59, "neighbours": 4, "spins": "opposed", "J_meV": -18.3}, {"pair": "Pt–Pt", "distance_Å": 5.08, "neighbours": 4, "spins": "parallel", "J_meV": -4.3}, {"pair": "Pt–Pt", "distance_Å": 6.73, "neighbours": 4, "spins": "parallel", "J_meV": -13.1}, {"pair": "Pt–Pt", "distance_Å": 6.73, "neighbours": 4, "spins": "opposed", "J_meV": -3.6}, {"pair": "Pt–Pt", "distance_Å": 7.18, "neighbours": 4, "spins": "parallel", "J_meV": 0.8}, {"pair": "Pt–Pt", "distance_Å": 8.43, "neighbours": 16, "spins": "half opposed", "J_meV": 0.7}, {"pair": "Pt–Pt", "distance_Å": 12.48, "neighbours": 2, "spins": "parallel", "J_meV": 2.6}]}, "ground_state": {"method": "r²SCAN", "program": "dft", "energy_above_hull_meV_per_atom": 0, "magnetic_order": "antiferromagnetic"}, "notes_on_the_results": {"notes": ["In this calculation it has a gap of only 0.09 eV. That is judged on a k-mesh, between whose points so narrow a gap may close. The moment on N (0.38 μB) counts as induced, and not as a spin.", "All of one atom's couplings add up to: Pt +23.5 meV. In such a sum each counts as positive where it favours this order. The model fades them out between 7 and 14 Å, and each sum is of the faded ones, though the chief couplings are given whole. Pairs that the crystal's symmetry relates have different couplings in this order, which no Heisenberg model on a rigid lattice would give. The couplings are therefore averaged, and then add up to: Pt +60.3 meV. In the model, parallel spins lie 101 meV per spin above this order, with the structure held.", "In the model this order is stable against every small turn, so no spiral, canting or other order lies lower. That is for the averaged couplings. With those that were calculated, a small turn lowers this order's energy markedly, so a canted state or another order may lie lower.", "In a classical Monte Carlo (UppASD) it orders at 98 K, against 233 K in mean field. Couplings that oppose this order cancel 48% of those that favour it. The Monte Carlo's figure is sensitive to errors in that share.", "Magnons, by UppASD's linear spin-wave theory without anisotropy: their band is 135 meV wide, and long waves travel at 52 km/s in the fastest direction and 14 in the slowest.", "Since the couplings that were calculated leave this order far from stable, neither its ordering temperatures nor its magnons count as values.", "The remaining notes are on the crystal's structure and ground state.", "Calculated moments can open a gap as narrow as this crystal's in one that is really a metal, as r²SCAN's do in TaSe₂, though a real gap may also be wider."]}, "run_times": {"this_property": ["r²SCAN single point (10 atoms, 120 k-points, spin-polarised, light settings): 9 s on 4 vCPUs (AMD EPYC).", "r²SCAN single point with exchange couplings (10 atoms, 192 k-points, spin-polarised): 96 s on 16 vCPUs (AMD EPYC).", "UppASD, classical Heisenberg Monte Carlo temperature scan with the model's ground state and spin waves (2 spins and 126 couplings per cell, supercells of some thousands of spins): 47 s on 16 vCPUs (AMD EPYC).", "Together these used 39 vCPU-minutes."]}}